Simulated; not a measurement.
{"title": "A matched pair for the selective deposition of Ru: RuCp₂, with no inhibitor, on Ir(111) and on SiO₂", "precursor": "RuCp₂ [bis(cyclopentadienyl)ruthenium]", "co-reactant": "H₂ [hydrogen]", "series": ["Selective deposition: RuCp₂ [bis(cyclopentadienyl)ruthenium], with no inhibitor, on two surfaces. The first is each member in turn, and the second is amorphous SiO₂ with 4.1 OH per nm²", "Selective deposition: each precursor, with no inhibitor, on two surfaces. The first is bare Ir(111), and the second is amorphous SiO₂ with 4.1 OH per nm²"], "method": "Plane-wave PAW DFT, on periodic slabs. Learned potentials quenched any glass and proposed the poses and paths, and r²SCAN+rVV10 refined the lowest, so it gives the structures, bond lengths and charges. The other functionals' energies are single points on those structures, with hybrids only where the slab has a gap. A lower pose or path may exist, and only a few sorts of first reaction were searched.", "known_errors": "Such calculations failed our test of whether they predict a measured selectivity. A kinetic rule, which we fixed beforehand, turned their energies into a call of growth on one surface, on the other, or with no selectivity. It was right for 22 of 50 published cases (44%), where always saying “no selectivity” is right for 25. Of the 25 selective cases it got 6 and had 3 backwards, and it called 9 of the other 25 selective. Where all the functionals agreed it was right for 19 of 38. On 24 further cases it got 11, as does that same guess. This tests the slabs, the energies and that rule together, and says nothing of any one energy's accuracy. The simpler comparisons of rates that are given here weren't tested themselves, and neither they nor the methods' agreement should be read as a forecast of whether or where a film grows. Each surface is one small, ideal patch, which is taken to stay as it is. A rate is that of the most reactive site that was found, however scarce, so a face with few such sites can seem as reactive as one with many. Steps, grain boundaries, dirt, later reactions, the precursor's decomposition in the gas and the growth of nuclei are left out, so a ratio of first steps' rates isn't a film's selectivity. This method's transition states missed our check against measurements: r²SCAN+rVV10 put 18 of 19, mostly of small molecules on silicon and metals, lower against the gas than experiments do, and was off by 0.38 eV on average (76% of their mean size, or 3.7 decades in a rate at 250 °C), and rev-vdW-DF2 by 0.30 eV (59%). A second check judged r²SCAN+rVV10's mean errors by pass marks that we fixed beforehand. Its measurements are mostly of small molecules, and its desorptions mostly of weakly bound ones, near 200 K. The 55 free-energy barriers to desorption from metals were 22% off, mostly too high, which passes, but is no better than guessing one value for all (rev-vdW-DF2 was 30% off, mostly too low, and misses). Without Au and Ag r²SCAN+rVV10's error is 32%, which would miss. The 31 on bare oxides and graphite were 18% off, which passes (rev-vdW-DF2 was 29% off, and misses). The 20 prefactors of desorption were 1.5 decades off, mostly too high, which only just passes, but is no better than guessing one value for all. The 16 free-energy barriers to a first reaction on metals were 26% off, mostly too low, which misses (rev-vdW-DF2 was 26% off, mostly too low, and misses). The 14 free-energy barriers to a layer's decomposition on metals were 51% off, mostly too high, which misses, and is no better than guessing one value for all (rev-vdW-DF2 was 50% off, and misses). The worst was four times too high, in a perfect layer that left its fragments no free site, and 3 more layers gave no value. The 10 chances that a precursor reacts at a collision were 4.2 decades off, too high in 8, which misses, and is no better than guessing one value for all (rev-vdW-DF2 was 4.0 decades off, too high in 8, and misses). About half of those references are our estimates from the dose that saturates a face, whereas the calculation is for its best site. The 12 chances that H₂ or CH₄ reacts at a collision with a metal were 1.6 decades off, too high in 12, which passes (rev-vdW-DF2 was 1.0 decades off, too high in 10, and passes). The 43 full layers' densities were 27% off, which misses. On metals the outcome was right for 42 of 43 molecules that react on heating, and 18 of 27 that leave whole, which misses. Another 5 of its slowest cases hadn't ended. No rate was checked for a precursor of Mo, Ru or Hf, on a native oxide, or for any precursor on a layer. The SiO₂ slab isn't in its lowest form. The values here count from the slab as it was prepared, unless they say otherwise.", "definitions": "Energies are electronic ones, in eV, with no zero-point term. A binding energy, a top and a reaction energy count from the surface and the molecule apart, and are negative where they lie lower. A reaction's top is its highest saddle, or what stands in for one, and its products may lie higher still. Its barrier is that top above the whole molecule's bound state, as it's given. No barrier was searched between that state and the gas or a path's start, so the desorption barrier is taken as the binding's size. A reaction's values are those of the site where its path was followed, and its product may lie lower at another. A table of the fastest reaction's rates takes each method's own fastest at each temperature. A star marks what is bound to the surface, and ·H a molecule or ligand that has taken up a hydrogen.", "rates": {"about": "Rates are by transition-state theory, from each named method's energies on r²SCAN+rVV10's structures, with a value for each temperature. The spread is the range of the methods' logarithms. rev-vdW-DF2 and optB88-vdW are close kin, so their agreement shows little. Gases are ideal, with their translation, rigid rotation, symmetry number and spin. Calculated vibrations are r²SCAN+rVV10's harmonic ones, of the whole molecule and of the surface's light atoms that it engages. A small imaginary one counts as real, and any under 50 cm⁻¹ is raised to that. Estimated vibrations come from a rule of ours, which turns a gas's rigid motions into soft vibrations and is fitted to calculated ones, so their prefactors are only typical ones. On 919 calculated states, most of them outside that fit, it misses the free energy's thermal part by 12% on average (about 13-fold in a rate at 280 °C), and by far more with bulky ligands, so it's shifted to match a like calculated state where there is one. Every site is taken to cover 0.2 nm², to match the calculated one, to ignore its neighbours and to trap each molecule that strikes it while it's empty. Desorption follows from that by detailed balance. “At once” marks a constant over kT/h, about 10¹³ s⁻¹, where this theory fails and no spread is given. A reaction's rate is how fast an unreacted site is converted for good, if that were its only reaction. A product can fall back until its by-product leaves, or until a further step uses it up, which is assumed to take a second. Only the time that a site spends unreacted is counted, so a rate can exceed that step's. A reaction with no barrier, whose product lies below the bound molecule, is taken straight from the gas, with no wait as that molecule, so its rate is an upper limit. An H atom that splits off an arriving molecule on a metal is assumed not to return. The rate includes the wait for a molecule, so it can't exceed the collisions, and methods that all reach that limit may still differ on the barrier. Tunnelling, other conformers and a weakly bound molecule's free gliding are left out, so the spread isn't the whole error. These are single steps on an ideal face, and not rates of growth.", "celsius": [150, 250, 350], "pressures_Pa": {"precursor": 10, "co-reactant": 100}}, "surfaces": {"Ir(111)": {"is": "bare Ir(111)", "work_function_eV": {"r²SCAN+rVV10": 5.63}}, "SiO₂": {"is": "amorphous SiO₂ with 4.1 OH per nm²", "note": "This is one patch of 1.5 nm² of one glass, whose sites differ from each other and from other patches'. It has strained small rings, and hollows about 5 Å deep.", "slab's_band_edges_from_the_vacuum_eV": {"r²SCAN+rVV10": {"highest_filled": -8.15, "lowest_empty": -1.93}, "HSE06-D3(BJ)": {"highest_filled": -9.09, "lowest_empty": -1.75}}}}, "precursor_on_the_clean_surfaces": {"Ir(111)": {"cell": "1.02 nm², 64 atoms before the gas, 3×3 k-points and 570 eV", "doubts": ["Some of these results are doubtful; see the notes after them."], "whole_molecule": {"shortest_distances_Å": {"its Ru to the face's Ir": 2.49, "its C to the face's Ir": 2.1}, "its_most_stretched_bond": "Ru–C, by 109%", "bader_charge_of_the_bound_molecule_e": 0.16, "binding_energy_eV": {"r²SCAN+rVV10": -2.46, "rev-vdW-DF2": -2.05, "optB88-vdW": -2.0, "spread": "0.46 eV (19%)"}, "vibrations": "calculated"}, "fastest_reaction_by_r²SCAN+rVV10_at_250_C": {"equation": "RuCp₂ → C₁₀H₉Ru* + H*, by C–H scission", "doubts": ["Some of these results are doubtful; see the notes after them."], "sort": "scission of one of its C–H bonds", "lengths_at_its_top_Å": {"C–H, parting": 1.4}, "bader_charge_of_the_gas's_atoms_at_its_end_e": -0.05, "reaction_energy_eV": {"r²SCAN+rVV10": -2.41, "rev-vdW-DF2": -1.89, "optB88-vdW": -1.8, "spread": "0.61 eV (25%)"}, "vibrations": "calculated", "log10_prefactor_per_second_at_250_C": 13.2, "notes_on_the_results": {"doubts": ["By r²SCAN+rVV10 at 250 °C its H could return within a second, so its rate holds only if that H is carried off.", "Its reaction energy is that of a lower form of the product, to which no way was calculated."]}}, "other_reactions": [{"equation": "RuCp₂ → Ru(C₅H₅)* + C₅H₅*", "doubts": ["Some of these results are doubtful; see the notes after them."], "r²SCAN+rVV10": {"reaction_energy_eV": -3.15}, "notes_on_the_results": {"doubts": ["Its top is a constrained structure, and no saddle.", "On its path the molecule comes near its periodic image, so the values include that contact."]}}], "notes_on_the_results": {"doubts": ["The bound molecule comes within 2.5 Å of its periodic image, so its energy includes that contact.", "The bound molecule has a bond far longer than in the gas (Ru–C, by 109%), so it's only loosely called whole. Its binding, and the barriers that count from it, are those of a molecule that has already opened or partly come apart."]}}}, "co_reactant_on_the_clean_surface": {"Ir(111)": {"cell": "1.02 nm², 64 atoms before the gas, 3×3 k-points and 570 eV", "whole_molecule": {"shortest_distances_Å": {"its H to the face's Ir": 3.02}, "bader_charge_of_the_bound_molecule_e": -0.01, "binding_energy_eV": {"r²SCAN+rVV10": -0.05, "rev-vdW-DF2": -0.04, "optB88-vdW": -0.05, "spread": "0.01 eV"}, "vibrations": "calculated", "desorption": {"log10_prefactor_per_second_at_250_C": 11.0, "log10_rate_constant_per_second": {"r²SCAN+rVV10": [11.4, 11.3, 11.3], "rev-vdW-DF2": [11.6, 11.5, 11.4], "optB88-vdW": [11.4, 11.3, 11.3], "spread": [0.2, 0.2, 0.1]}}}, "fastest_reaction_by_r²SCAN+rVV10_at_250_C": {"equation": "H₂ → H* + H*", "doubts": ["Some of these results are doubtful; see the notes after them."], "sort": "scission of its H–H bond", "bader_charge_of_the_gas's_atoms_at_its_end_e": -0.11, "vibrations": "calculated", "notes_on_the_results": {"doubts": ["No barrier was found on the path to its product. By r²SCAN+rVV10 at 250 °C its H could return within a second, so its rate holds only if that H is carried off."]}}, "log10_rate_of_the_fastest_reaction_per_site_per_second": {"r²SCAN+rVV10": [6.3, 6.2, 6.2], "rev-vdW-DF2": [6.3, 6.2, 6.2], "optB88-vdW": [6.3, 6.2, 6.2], "spread": [0.0, 0.0, 0.0]}}}, "co_reactant_on_what_the_precursor_leaves_at_250_C": {"SiO₂": {"the_fragment": "It's the product of O–H* + RuCp₂ → O–Ru(C₅H₅)* + CpH. The fragment is taken as given. An atom that is called the face's may be the fragment's.", "cell": "1.45 nm², 111 atoms before the gas, 1×1 k-points and 540 eV", "whole_molecule": {"shortest_distances_Å": {"its H to the face's Ru": 1.76}, "its_most_stretched_bond": "H–H, by 13%", "bader_charge_of_the_bound_molecule_e": -0.02, "binding_energy_eV": {"r²SCAN+rVV10": -0.39, "rev-vdW-DF2": -0.32, "optB88-vdW": -0.32, "HSE06-D3(BJ)": -0.38, "ωB97M-V": -0.4, "spread": "0.08 eV (21%)"}, "vibrations": "calculated", "desorption": {"log10_prefactor_per_second_at_250_C": 15.2, "log10_rate_constant_per_second": {"r²SCAN+rVV10": [11.8, 12.4, 12.9], "rev-vdW-DF2": [12.6, "at once", "at once"], "optB88-vdW": [12.6, "at once", "at once"], "HSE06-D3(BJ)": [11.9, 12.5, 13.0], "ωB97M-V": [11.7, 12.3, 12.8], "spread": [0.9, null, null]}}}, "fastest_reaction_by_r²SCAN+rVV10_at_250_C": {"equation": "Ru(C₅H₅)* + H₂ → RuH* + CpH", "doubts": ["Some of these results are doubtful; see the notes after them."], "sort": "transfer of its hydrogen to the fragment's C₅H₅", "lengths_at_its_top_Å": {"H–H, parting": 3.1, "H–C, forming": 1.1, "Ru–H, forming": 1.58}, "barrier_eV": {"r²SCAN+rVV10": 1.33, "rev-vdW-DF2": 1.29, "optB88-vdW": 1.24, "HSE06-D3(BJ)": 1.42, "ωB97M-V": 1.52, "spread": "0.28 eV (21%)"}, "top_eV": {"r²SCAN+rVV10": 0.94, "rev-vdW-DF2": 0.97, "optB88-vdW": 0.92, "HSE06-D3(BJ)": 1.04, "ωB97M-V": 1.13, "spread": "0.21 eV (22%)"}, "reaction_energy_with_the_by_product_in_the_gas_eV": {"r²SCAN+rVV10": 4.0, "rev-vdW-DF2": 4.14, "optB88-vdW": 4.1, "HSE06-D3(BJ)": 3.87, "ωB97M-V": 3.74, "spread": "0.40 eV (10%)"}, "the_same_with_the_product_settled_to_a_lower_form_which_the_rates_do_not_use_eV": {"r²SCAN+rVV10": 2.6, "rev-vdW-DF2": 2.95, "optB88-vdW": 2.92, "HSE06-D3(BJ)": 2.49, "ωB97M-V": 2.49, "spread": "0.46 eV (18%)"}, "desorption_barrier_of_the_by_product_eV": {"r²SCAN+rVV10": 4.0, "rev-vdW-DF2": 4.05, "optB88-vdW": 4.04, "HSE06-D3(BJ)": 3.75, "ωB97M-V": 3.51, "spread": "0.54 eV (14%)"}, "vibrations": "calculated", "log10_prefactor_per_second_at_250_C": 12.4, "notes_on_the_results": {"doubts": ["By r²SCAN+rVV10 at 250 °C its product mostly falls back, so its rate rests on the assumed further step, and would be higher if that is quicker.", "Another proposed path, which might be lower, came to nothing in DFT."]}}, "log10_rate_of_the_fastest_reaction_per_site_per_second": {"r²SCAN+rVV10": [-12.3, -11.9, -11.7], "rev-vdW-DF2": [-13.2, -12.7, -12.3], "optB88-vdW": [-12.9, -12.4, -12.1], "HSE06-D3(BJ)": [-13.6, -12.9, -12.5], "ωB97M-V": [-15.0, -14.1, -13.5], "spread": [2.7, 2.2, 1.8]}, "other_reactions": [{"equation": "Ru(C₅H₅)* + H₂ → RuH(C₅H₅)* + H*, with that H on an atom that held the fragment", "r²SCAN+rVV10": {"top_eV": 0.51, "reaction_energy_eV": 0.4}, "notes_on_the_results": {"doubts": ["At 250 °C its product mostly falls back."]}}]}}, "comparison": {"about": "These are calculated steps on ideal slabs, and no forecast of whether or where a film grows, even where the methods agree. A rule that we built on such steps called 22 of 50 published cases of selective deposition rightly (44%), where always saying “no selectivity” gets 25. What follows comes from the same states as the rates above. The precursor's uptake is how often an empty site gains it for at least a second. Where the bound molecule stays that long, every collision is assumed to count, less any that a calculated saddle before that state turns back. Otherwise it's the collisions times the chance of its likeliest reaction that leaves its central atom there. It has a range where a product can fall back or carry that atom off, or where the whole molecule, if it ignored its neighbours, would fill most sites but leaves within a second, as the further step that uses that state up takes a second or no time. Where r²SCAN+rVV10 has a by-product leave within that second, its calculated exit is the further step, and gives no range.", "log10_of_the_precursor's_uptake_on_Ir(111)_over_that_on_SiO₂": {"r²SCAN+rVV10": ["12.3 to 17.2", 14.6, 12.2], "rev-vdW-DF2": ["13.1 to 17.4", 14.6, 12.2], "optB88-vdW": ["8.4 to 13.1", 11.6, 9.5], "spread": [4.7, 3.0, 2.7]}, "at_250_C": "By r²SCAN+rVV10, on Ir(111) the precursor binds by 2.5 eV and stays, and is assumed to be taken up at every collision, which is an upper limit, as any barrier on its way in is left out. On Ir(111) its bound state already has a bond far longer than in the gas, and so is partly reacted. On SiO₂ the precursor is taken up by reacting (O–H* + RuCp₂ → O–Ru(C₅H₅)* + CpH), at under 10^-10 s⁻¹. Its calculated uptake is at least tenfold faster on Ir(111) by all 3 methods."}, "run_times": {"about": "Measured hours of all the calculations that this pair draws on, most of which other records share. A card is a GPU.", "programs": ["dft", "dft", "PET-MAD-S 1.6.0", "simple-dftd3 1.7"], "r²SCAN+rVV10": {"core_hours": 1003.42}, "rev-vdW-DF2": {"core_hours": 45.71}, "optB88-vdW": {"core_hours": 38.13}, "HSE06-D3(BJ)": {"core_hours": 29.04, "card_hours": 0.06}, "ωB97M-V": {"core_hours": 95.82, "card_hours": 0.15}, "searches, and other runs": {"core_hours": 217.23, "card_hours": 0.11}}}